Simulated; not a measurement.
{"series": "Permittivity and gap: anatase TiO₂ with 1 Hf for Ti in 8 formula units, as a (001) film under biaxial strain", "what_changes": "the strain", "about": "These values are gathered from the members' own records, and the series may have further members that aren't given here. A pair of members is compared in the methods that have both. The methods disagree on it if two put it in opposite orders, each by more than any stated margin, and it's otherwise too close to tell if one is within that margin. Signs are counted likewise. A percentage is null where the mean size is within the margin. Agreement between methods doesn't show that they're right.", "quantities": [{"quantity": "1000 over the static permittivity normal to the film", "methods_and_checks": ["DFT in VASP at 0 K, in small ordered cells, from structures that the learned potential PET-MAD proposed. Each functional has its own relaxations. A ferroelectric cell's permittivity is that of one frozen domain. So a dopant or strain that makes it more polar can lower it here, and yet raise it at room temperature, by bringing the Curie point nearer. No such permittivity has a check against measurements. Of the checks against measurements that bear on such cells, r²SCAN+rVV10 passed 1 and missed 4, as the members' records say. It missed the check of changes with doping and alloying. A doped cell is one arrangement in one shape of cell, either of which can decide the sign of a change."], "members": [{"member": "−2%", "note": "Its own record lists a doubt.", "r²SCAN+rVV10": 40.2, "PBEsol": 38.0, "LDA": 41.5}, {"member": "0%", "r²SCAN+rVV10": 39.8, "PBEsol": 37.6, "LDA": 40.6}, {"member": "+2%", "note": "By formal charges, its ions' shifts give a polarisation in µC/cm² of 1.9 in r²SCAN+rVV10, 2.3 in PBEsol and 1.9 in the LDA. Its own record lists a doubt.", "r²SCAN+rVV10": 31.8, "PBEsol": 29.0, "LDA": 34.2}], "agreement": {"margin": 0.5, "all methods": {"on_each_member's_sign": {"agree": 3, "disagree": 0}, "on_each_pair's_order": {"agree": 2, "disagree": 0, "too_close_to_tell": 1}}, "PBEsol against r²SCAN+rVV10": {"on_each_member's_sign": {"agree": 3, "disagree": 0}, "on_each_pair's_order": {"agree": 2, "disagree": 0, "too_close_to_tell": 1}, "mean_difference": -2.4, "mean_absolute_difference_as_percent_of_the_mean_size": 6.4, "mean_absolute_difference_in_changes_between_members_as_percent_of_their_mean_size": 7.1}, "LDA against r²SCAN+rVV10": {"on_each_member's_sign": {"agree": 3, "disagree": 0}, "on_each_pair's_order": {"agree": 2, "disagree": 0, "too_close_to_tell": 1}, "mean_difference": 1.5, "mean_absolute_difference_as_percent_of_the_mean_size": 4.0, "mean_absolute_difference_in_changes_between_members_as_percent_of_their_mean_size": 19.0}}}, {"quantity": "1000 over the mean static permittivity", "methods_and_checks": ["DFT in VASP at 0 K, in small ordered cells, from structures that the learned potential PET-MAD proposed. Each functional has its own relaxations. A ferroelectric cell's permittivity is that of one frozen domain. So a dopant or strain that makes it more polar can lower it here, and yet raise it at room temperature, by bringing the Curie point nearer. No such permittivity has a check against measurements. Of the checks against measurements that bear on such cells, r²SCAN+rVV10 passed 1 and missed 4, as the members' records say. It missed the check of changes with doping and alloying. A doped cell is one arrangement in one shape of cell, either of which can decide the sign of a change."], "members": [{"member": "−2%", "note": "Its own record lists a doubt.", "r²SCAN+rVV10": 28.4, "PBEsol": 26.5, "LDA": 30.3}, {"member": "0%", "r²SCAN+rVV10": 17.9, "PBEsol": 15.2, "LDA": 20.6}, {"member": "+2%", "note": "By formal charges, its ions' shifts give a polarisation in µC/cm² of 1.9 in r²SCAN+rVV10, 2.3 in PBEsol and 1.9 in the LDA. Its own record lists a doubt.", "r²SCAN+rVV10": 14.8, "PBEsol": 13.2, "LDA": 14.0}], "agreement": {"margin": 0.4, "all methods": {"on_each_member's_sign": {"agree": 3, "disagree": 0}, "on_each_pair's_order": {"agree": 3, "disagree": 0}}, "PBEsol against r²SCAN+rVV10": {"on_each_member's_sign": {"agree": 3, "disagree": 0}, "on_each_pair's_order": {"agree": 3, "disagree": 0}, "mean_difference": -2.07, "mean_absolute_difference_as_percent_of_the_mean_size": 10.1, "mean_absolute_difference_in_changes_between_members_as_percent_of_their_mean_size": 8.1}, "LDA against r²SCAN+rVV10": {"on_each_member's_sign": {"agree": 3, "disagree": 0}, "on_each_pair's_order": {"agree": 3, "disagree": 0}, "mean_difference": 1.27, "mean_absolute_difference_as_percent_of_the_mean_size": 8.8, "mean_absolute_difference_in_changes_between_members_as_percent_of_their_mean_size": 25.7}}}, {"quantity": "the permittivity between fields of ±1 MV/cm normal to the film", "methods_and_checks": ["DFT in VASP at 0 K, in small ordered cells, from structures that the learned potential PET-MAD proposed. Each functional has its own relaxations. Of the checks against measurements that bear on such cells, r²SCAN+rVV10 passed none and missed 1, as the members' records say. A doped cell is one arrangement in one shape of cell, either of which can decide the sign of a change."], "members": [{"member": "−2%", "note": "Its own record lists a doubt.", "r²SCAN+rVV10": 24.9, "PBEsol": 26.4, "LDA": 24.1}, {"member": "0%", "r²SCAN+rVV10": 25.2, "PBEsol": 26.7, "LDA": 24.6}, {"member": "+2%", "note": "Its own record lists a doubt.", "r²SCAN+rVV10": 31.5, "PBEsol": 34.7, "LDA": 29.2}], "agreement": {"margin": 0.9, "all methods": {"on_each_member's_sign": {"agree": 3, "disagree": 0}, "on_each_pair's_order": {"agree": 2, "disagree": 0, "too_close_to_tell": 1}}, "PBEsol against r²SCAN+rVV10": {"on_each_member's_sign": {"agree": 3, "disagree": 0}, "on_each_pair's_order": {"agree": 2, "disagree": 0, "too_close_to_tell": 1}, "mean_difference": 2.07, "mean_absolute_difference_as_percent_of_the_mean_size": 7.6, "mean_absolute_difference_in_changes_between_members_as_percent_of_their_mean_size": 25.8}, "LDA against r²SCAN+rVV10": {"on_each_member's_sign": {"agree": 3, "disagree": 0}, "on_each_pair's_order": {"agree": 2, "disagree": 0, "too_close_to_tell": 1}, "mean_difference": -1.23, "mean_absolute_difference_as_percent_of_the_mean_size": 4.5, "mean_absolute_difference_in_changes_between_members_as_percent_of_their_mean_size": 25.8}}}, {"quantity": "the gap, in eV", "methods_and_checks": ["DFT in VASP at 0 K, in small ordered cells, from structures that the learned potential PET-MAD proposed. Each functional has its own relaxations, but for the hybrids and any G₀W₀, which are on the r²SCAN+rVV10 structures. Of the checks against measurements that bear on such cells, HSE06 passed 1 and missed none, as the members' records say. A doped cell is one arrangement in one shape of cell, either of which can decide the sign of a change."], "members": [{"member": "−2%", "note": "Its own record lists a doubt.", "r²SCAN+rVV10": 2.78, "PBEsol": 2.37, "LDA": 2.36, "HSE06": 3.93, "dielectric-dependent hybrid": 3.84}, {"member": "0%", "r²SCAN+rVV10": 2.54, "PBEsol": 2.15, "LDA": 2.12, "HSE06": 3.69, "dielectric-dependent hybrid": 3.58}, {"member": "+2%", "note": "Its own record lists a doubt.", "r²SCAN+rVV10": 2.48, "PBEsol": 2.11, "LDA": 1.99, "HSE06": 3.63, "dielectric-dependent hybrid": 3.54}], "agreement": {"margin": 0.02, "all methods": {"on_each_member's_sign": {"agree": 3, "disagree": 0}, "on_each_pair's_order": {"agree": 3, "disagree": 0}}, "PBEsol against r²SCAN+rVV10": {"on_each_member's_sign": {"agree": 3, "disagree": 0}, "on_each_pair's_order": {"agree": 3, "disagree": 0}, "mean_difference": -0.39, "mean_absolute_difference_as_percent_of_the_mean_size": 15.0, "mean_absolute_difference_in_changes_between_members_as_percent_of_their_mean_size": 13.3}, "LDA against r²SCAN+rVV10": {"on_each_member's_sign": {"agree": 3, "disagree": 0}, "on_each_pair's_order": {"agree": 3, "disagree": 0}, "mean_difference": -0.443, "mean_absolute_difference_as_percent_of_the_mean_size": 17.1, "mean_absolute_difference_in_changes_between_members_as_percent_of_their_mean_size": 23.3}, "HSE06 against r²SCAN+rVV10": {"on_each_member's_sign": {"agree": 3, "disagree": 0}, "on_each_pair's_order": {"agree": 3, "disagree": 0}, "mean_difference": 1.15, "mean_absolute_difference_as_percent_of_the_mean_size": 44.2, "mean_absolute_difference_in_changes_between_members_as_percent_of_their_mean_size": 0.0}, "dielectric-dependent hybrid against r²SCAN+rVV10": {"on_each_member's_sign": {"agree": 3, "disagree": 0}, "on_each_pair's_order": {"agree": 3, "disagree": 0}, "mean_difference": 1.05, "mean_absolute_difference_as_percent_of_the_mean_size": 40.5, "mean_absolute_difference_in_changes_between_members_as_percent_of_their_mean_size": 6.7}}}]}